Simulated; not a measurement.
{"formula": "ScCoAs", "space_group": "P-62m", "property": "magnetocrystalline anisotropy and orbital moments", "method": {"name": "r²SCAN with spin–orbit coupling, in the projected form, by second variation, summed by tetrahedra, without the spins' canting", "program": "dft", "known_error": "On 20 ferromagnetic metals in our tests, given their measured structures and orders, it had the measured easy direction for 16 and the anisotropy constant within a factor of two for 10, but another order can reverse its sign. r²SCAN has no unique form for spins that can tilt. On 60 random magnets with small cells, in the DFT code but with smearing, older PAW data and coarser k-meshes, the spin–orbit part in its multicollinear form, which we trust less, differed from the projected form's by a median of 21%, and had the other sign for 6."}, "notes": ["The anisotropy is for 0 K, and includes the dipolar energy. We haven't tested the orbital moments against measurements.", "The remaining notes are on the crystal's structure and ground state.", "r²SCAN puts the magnetic metals Cr, Fe and Co too low in energy beside many of their compounds, so one that has been made can seem unstable, most of all where that element is among its competing phases.", "r²SCAN can give a metal moments that are too large, or that the real one lacks, and can choose the wrong order."], "values": {"anisotropy_constant_MJ_per_m3": -0.23, "anisotropy_energy_meV_per_magnetic_atom": -0.065, "easy_plane_at_right_angles_to": "c", "direction_is_clear_of_the_k_point_error": true, "orbital_moments_μB": {"spins along c": {"Co": 0.049}, "spins along a": {"Co": 0.052}}}, "structure": {"cell": {"a": 6.469, "c": 3.754}, "sites": [["Sc", "3f", 0.412, 0, 0], ["Co", "3g", 0.7569, 0, 0.5], ["As", "1a", 0, 0, 0], ["As", "2d", "1/3", "2/3", 0.5]], "relaxed_in": "r²SCAN", "starting_structure": "a calculated one from the Alexandria database"}, "ground_state": {"method": "r²SCAN", "program": "dft", "energy_above_hull_meV_per_atom": 123, "magnetic_order": "antiferromagnetic"}, "notes_on_the_results": {"notes": ["In the calculated order, spins are parallel out to 2.72 Å, and opposed in all of the Co–Co pairs at 3.75 Å and in none at 4.33 Å. The real crystal's pattern can be another.", "Spin–orbit coupling is added to the collinear state by second variation. In r²SCAN the spin moments within atomic spheres are Co ±1.26 μB.", "The spins lie in the plane at right angles to c. Along c they cost 0.065 meV per magnetic atom more, so K = −0.229 MJ/m³, to within about 0.003 from the k-points and how they are summed.", "In meV per magnetic atom, the energy along a less that along c is made of −0.052 from spin–orbit coupling in second variation with smearing, +0.000 from removing the smearing and −0.013 from the dipolar fields between the atoms (without a sample's shape). Half the change in each element's spin–orbit energy is Sc +0.000, Co −0.033, As −0.018. That splits what two elements cause together equally between them, and would add up to the first part if second order were exact.", "Orbital moments are means over a site's atoms, projected on orthogonalised (Löwdin) atomic orbitals, in second variation, and positive where parallel to the atom's spin.", "The dipolar part is summed over the spin density of the run without spin–orbit coupling. It leaves out each atom's field on itself, taking an atom to be all the points that lie nearest to it.", "In its projected form, r²SCAN sees the spin density only along the direction that is being tested, so a tilt of the spins away from that direction has no exchange field. Symmetry lets the spins cant when they lie along some of these directions. The projected form leaves out the energy of that canting, which can exceed the whole anisotropy, and reverse its sign.", "The finest k-mesh has 1,440 points. The directions' energies are summed on it by tetrahedra, which have no smearing but converge more slowly with the k-mesh. The density, the spin and orbital moments and the elements' shares have a Gaussian smearing of 0.1 eV. The PAW data and the cutoff, of 561 eV, are the defaults of the DFT code."]}, "run_times": {"this_property": ["r²SCAN single point (18 atoms, 180 k-points, spin-polarised): 98 s on 4 vCPUs (Intel Xeon).", "NumPy and SciPy, dipolar sum over the spin density: 34 s on 4 vCPUs (Intel Xeon).", "r²SCAN single point with force-theorem magnetic anisotropy, continued from the converged state (18 atoms, 180 k-points, 1,440-point k-mesh for the non-self-consistent bands, spin-polarised): 14 min on 4 vCPUs (Intel Xeon).", "Together these used 66 vCPU-minutes."]}}